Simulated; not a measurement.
{"formula": "Ag2CrF6", "space_group": "P-1", "property": "orbital make-up of the electronic states", "method": {"name": "r²SCAN+U (U = 1 eV on Cr), with Löwdin's projections of the states", "program": "our DFT code", "known_error": "In our tests on eleven compounds of Cr to Ni, VASP's U, which acts on other orbitals than our DFT code's, gave the d states 1 to 9 points more of the valence edge, in one made the lowest empty state another band's, and moved the d states' centre up by up to 0.4 eV and the anion's p down by up to 0.6 in the five where those were compared, while another choice of orbitals often changes a share by 10 to 60% of itself."}, "notes": ["Our DFT code projects the states on free atoms' orbitals, made orthogonal by Löwdin's method, and our own script averages over energy, so counts and shares are approximate.", "A shell's centre is the mean energy of the middle 80% of its filled states, over all its element's atoms, and its marks are the means around their 10% and 90% points. Its count includes its share of the bonds, so a formally empty shell has one too.", "What a shell has below the lowest energy that is counted, as in the 2s bands of N, O and F, is left out, so its count can be short.", "Energies are from the Fermi level, and states are counted down to −12 eV. A shell may have gaps between its marks, so its centre is a mean and needn't be a level. Weight in a distant band can pull a mark far out, and the centre too.", "The U lowers the filled states of the shell that it acts on and raises the empty ones, so these figures depend on its size.", "Densities of states are of both spins, and are converged to about 5%, except beside narrow peaks and in dips. Those at the Fermi level are averaged over about 0.1 eV, so beside a steep edge they take in its tail.", "The rest of the states lies in shells that aren't named, such as most elements' outer s, or in no orbital, as between the atoms. Most metals' empty p shells aren't projected on, so their neighbours' counts and shares take in part of that weight.", "The remaining notes are on the crystal's structure and ground state.", "r²SCAN+U can choose the wrong magnetic order, or give one to a crystal that really has none.", "With a U, an order of the d orbitals can distort a crystal far more than it really does."], "caution": "The crystal's structure or ground state is in some doubt; see the notes after the results.", "structure": {"cell": {"a": 4.797, "b": 4.957, "c": 5.663, "alpha": 108.83, "beta": 105.2, "gamma": 94.33}, "sites": [["Ag", "2i", 0.3634, 0.3655, 0.6413], ["Cr", "1a", 0, 0, 0], ["F", "2i", 0.1062, 0.7606, 0.7243], ["F", "2i", 0.2471, 0.3113, 0.0097], ["F", "2i", 0.2963, 0.9447, 0.2527]], "relaxed_in": "r²SCAN+U (U = 1 eV on Cr)", "starting_structure": "a calculated one, made by putting other elements into a structure from the Materials Project or the Crystallography Open Database and relaxing it with the learned potential PET-OMat"}, "values": {"filled_shells": {"Ag 4d": {"electrons_per_atom": 9.8, "centre_eV": -1.14, "lower_mark_eV": -3.1, "upper_mark_eV": -0.4}, "Cr 3d": {"electrons_per_atom": 3.7, "centre_eV": -3.53, "lower_mark_eV": -5.9, "upper_mark_eV": -0.5}, "F 2p": {"electrons_per_atom": 5.6, "centre_eV": -4.05, "lower_mark_eV": -5.6, "upper_mark_eV": -2.1}}, "states_at_the_fermi_level_per_eV_per_atom": 0.084, "mean_states_per_eV_per_atom_in_ranges_from_the_fermi_level": {"−1.5 to 0 eV": 1.37, "−0.3 to 0 eV": 0.47, "0 to 0.3 eV": 0.23, "0 to 1.5 eV": 0.074}, "shares_at_the_fermi_level_percent": {"Ag 4d": 45, "Cr 3d": 27, "F 2p": 24, "the rest": 4}, "states_at_the_fermi_level_per_eV_per_atom_of_its_element": {"Ag 4d": 0.17, "Cr 3d": 0.21, "F 2p": 0.03}}, "ground_state": {"method": "r²SCAN+U", "program": "our DFT code", "energy_above_hull_meV_per_atom": 19, "magnetic_order": "ferromagnetic", "kind_of_order_is_decided_in_this_method": false}, "notes_on_the_results": {"notes": ["Within 1.5 eV of the Fermi level the density of states, per eV and atom and averaged over about 0.1 eV, is highest (2.47) at −1.00 eV. It stays above half of that from −1.18 to −0.73 eV. Within 1.5 eV of the Fermi level it is lowest (0.000) at the upper end of that range.", "The remaining notes are on the crystal's structure and ground state.", "The crystal's relaxation began in space group P-31m with 9 atoms in the primitive cell, and didn't keep that symmetry.", "The magnetic order is undecided, since the lowest states are too close to rank with confidence.", "The electrons with a U may settle in several states, and this is the lowest that a search found in this cell.", "The crystal comes out as a metal with its U, which suits insulators: a U favours moments, and an order of charges or orbitals that would open a gap can be missed."]}, "run_times": {"this_property": ["Our DFT code, r²SCAN+U single point with density of states (18 atoms, 224 k-points, 1,260-point k-mesh for the density of states, spin-polarised): 3.5 min on 16 vCPUs (AMD EPYC)."]}}